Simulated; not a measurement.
{"formula": "AcAg2HgF8", "space_group": "P-1", "property": "relaxed structure and formation energy", "method": {"name": "r²SCAN", "program": "dft", "known_error": "On oxides and halides in our tests, it missed measured formation enthalpies by 0.07 eV per atom and volumes by 1% on average."}, "notes": ["DFT took every step of the relaxation. No distortion of lower symmetry was looked for, except any that an order of spins or orbitals brings, so the crystal may be unstable against one.", "The values with spin–orbit coupling rest on a further run, with no atom moved and the spins started along c. All the others leave it out.", "The hull is built from a list of measured and predicted phases of these elements, in the same method. Most of those were relaxed by a learned potential and then loosely by DFT, which in a few left the potential's cell as it was.", "In our tests the cohesive energies of 22 transition metals missed by 0.4 eV per atom on average, and a compound carries its elements' errors in proportion.", "The states at the Fermi level are averaged over about 0.1 eV.", "A label such as F1 counts that element's sites, in the structure's order.", "Our list of phases has no other structure of this formula, so none was compared.", "Actinium has no stable isotope, so this crystal is radioactive.", "Without a U, r²SCAN can turn an insulating oxide or halide with moments into a metal.", "r²SCAN can give a metal moments that are too large, or that the real one lacks, and can choose the wrong order."], "caution": "Some of these results are doubtful; see the notes after them.", "values": {"formation_energy_eV_per_atom": -2.379, "energy_above_hull_meV_per_atom": 79, "cohesive_energy_eV_per_atom": 3.78, "band_gap_eV": 0.0, "states_at_fermi_level_per_eV_per_atom": 0.65, "unenhanced_sommerfeld_coefficient_mJ_per_K2_per_mol_of_atoms": 1.52, "density_g_per_cm3": 7.05, "volume_Å3_per_atom": 15.61, "magnetic_order": "ferromagnetic", "kind_of_order_is_decided_in_this_method": false, "net_moment_μB_per_formula_unit": 1.0, "formation_energy_with_spin_orbit_eV_per_atom": -2.373, "band_gap_with_spin_orbit_eV": 0.0, "states_at_fermi_level_with_spin_orbit_per_eV_per_atom": 0.65, "dimensions_of_bonding": 3, "is_polar": false, "nearest_neighbours_Å": {"Ag–F": 2.22, "Hg–F": 2.27, "Ac–F": 2.47}, "neighbours": {"Ag": "7 F at 2.22 to 2.82 Å [1 more F at 2.95 Å]", "Hg": "8 F at 2.27 to 2.65 Å [HgF₈ cube]", "Ac": "8 F at 2.47 to 2.53 Å [AcF₈ cube]", "F1 and F2": "2 Ag (1 at 2.22 to 2.25 and 1 at 2.78 to 2.82 Å), 1 Hg at 2.38 to 2.51 Å and 1 Ac at 2.48 to 2.52 Å", "F3": "2 Ag at 2.22 and 2.55 Å and 2 Hg at 2.27 and 2.65 Å", "F4": "1 Ag at 2.33 Å and 2 Ac at 2.47 and 2.53 Å"}, "shortest_distances_of_other_pairs_Å": {"Ag–Ag": 3.71, "Ag–Hg": 3.76, "Ag–Ac": 3.92}, "lowest_mixture_of_other_formulas": [{"formula": "AcF3", "space_group": "P6_3cm", "share_of_atoms": 0.333, "formation_energy_eV_per_atom": -4.577, "structure_is_by_analogy": true}, {"formula": "Ag3F4", "space_group": "I-42d", "share_of_atoms": 0.292, "formation_energy_eV_per_atom": -1.241, "structure_is_by_analogy": true}, {"formula": "AgHgF4", "space_group": "I4/mcm", "share_of_atoms": 0.25, "formation_energy_eV_per_atom": -1.477, "structure_is_from": "Alexandria"}, {"formula": "HgF2", "space_group": "Fm-3m", "share_of_atoms": 0.125, "formation_energy_eV_per_atom": -1.614, "structure_is_from": "the Materials Project"}], "energy_above_that_mixture_meV_per_atom": 79}, "structure": {"cell": {"a": 4.13, "b": 5.578, "c": 8.166, "alpha": 86.02, "beta": 90.19, "gamma": 86.79}, "sites": [["Ag", "2i", 0.5013, 0.5033, 0.773], ["Hg", "1a", 0, 0, 0], ["Ac", "1b", 0, 0, 0.5], ["F", "2i", 0.0596, 0.7586, 0.7723], ["F", "2i", 0.0681, 0.7433, 0.2646], ["F", "2i", 0.4259, 0.2398, 0.9842], ["F", "2i", 0.4718, 0.2512, 0.4685]], "relaxed_in": "r²SCAN", "before_relaxation": {"source": "a calculated one from the Alexandria database", "space_group": "P-1", "cell": {"a": 4.202, "b": 5.691, "c": 8.325, "alpha": 85.69, "beta": 89.83, "gamma": 86.44}, "sites": [["Ag", "2i", 0.4975, 0.5043, 0.771], ["Hg", "1a", 0, 0, 0], ["Ac", "1b", 0, 0, 0.5], ["F", "2i", 0.0661, 0.7664, 0.771], ["F", "2i", 0.0785, 0.743, 0.272], ["F", "2i", 0.4149, 0.2412, 0.9808], ["F", "2i", 0.4683, 0.2435, 0.4644]]}}, "notes_on_the_results": {"notes": ["Through its 7 F, Ag shares edges with 3 Ag, 4 Hg and 2 Ac, and corners with 2 Ac. Through its 8 F, Hg shares edges with 8 Ag, 2 Hg and 2 Ac. Through its 8 F, Ac shares edges with 4 Ag, 2 Hg and 2 Ac, and corners with 4 Ag.", "Started from a learned potential's guess instead, DFT relaxes the crystal into another form, which isn't clearly lower.", "The formation energy is relative to fcc Ag, solid Hg, fcc Ac and F₂ molecules.", "The magnetic order is undecided, since the lowest states are too close to rank with confidence.", "Its Fermi level lies about 0.2 eV above a gap of about 0.5 eV, with 1 electron between them for every 12 atoms, and about 0.1 eV below a gap of about 1.5 eV, with 1 hole between them for every 12 atoms."]}, "run_times": {"relaxation_and_ground_state": ["The learned potential PET-MAD, first guess at the structure, which DFT may not use (12 atoms): 13 s on 4 vCPUs (Intel Xeon).", "r²SCAN single point, 4 runs (12 atoms): from 32 s (140 k-points, light settings) to 86 s (48 k-points, spin-polarised) on 4 vCPUs (Intel Xeon), summing to 4.1 min.", "r²SCAN single point, 51 runs (spin-polarised): from 10 s (12 atoms, 140 k-points, light settings) to 25 min (48 atoms, 144 k-points) on 16 vCPUs, summing to 71 min.", "r²SCAN relaxation, 16 runs: from 56 s (12 atoms, 210 k-points, 9 steps) to 37 min (48 atoms, 56 k-points, spin-polarised, 13 steps) on 16 vCPUs, summing to 2.8 h.", "r²SCAN single point with band energies, 3 runs (12 atoms, 576 k-points, spin-polarised): from 59 s (bands at 14 k-points) to 2.8 min (bands at 15 k-points) on 16 vCPUs, summing to 5.6 min.", "r²SCAN single point with density of states (12 atoms, 108 k-points, 864-point k-mesh for the density of states, spin-polarised): 27 s on 16 vCPUs (AMD EPYC).", "r²SCAN+SOC single point with density of states (12 atoms, 108 k-points, 864-point k-mesh for the density of states): 11 min on 16 vCPUs (Intel Xeon).", "Together these used 69 vCPU-hours."]}}